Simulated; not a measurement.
{"formula": "HfPt6Sn", "space_group": "P4/mmm", "property": "optical response and colour of a metal", "method": {"name": "r²SCAN", "program": "dft", "known_error": "In our tests on 21 metals, its reflectance near 633 nm missed the measured one by 4 percentage points in the median, but by 19 to 28 in copper, TiN and AuAl₂, and in an earlier test by 38 in VN."}, "notes": ["The spectrum is that of independent particles, without local fields or spin–orbit coupling. The free electrons' damping isn't calculated, but taken as 0.1 eV. The transitions between bands are smeared by 0.1 eV, and their lifetimes, which would smooth peaks and dips, are left out.", "A reflectance is a flat surface's at normal incidence, and the colour is that of its mirror reflection in daylight. They and ε are means over polarisations. The film is free-standing and has that mean ε, and the sunlight is AM1.5G. The sphere is far smaller than the wavelength, and a value for a range is a mean over photon energy. The dip is the lowest clear local minimum from 390 to 750 nm, and its place is only rough.", "The lowest plasmon is taken as the first energy at which ε₁ rises through zero with an ε₂ under 2, or under 5 if that zero is sharp. The strongest peak of energy loss can lie far higher. Over 8 eV ε₁ often grazes zero, so the plasmon can be many eV wide, and another zero could have counted. Its energy hasn't been tested against measurement."], "values": {"unscreened_plasma_energy_of_free_electrons_eV": 1.97, "least_unscreened_plasma_energy_over_polarisations_eV": 1.87, "polarisation_of_plasmon_and_onset": "none, as they are those of the mean ε", "lowest_plasmon_eV": 13.52, "interband_onset_eV": null, "reflectance_percent": {"450 nm": 61, "550 nm": 54, "633 nm": 57, "650 nm": 58}, "permittivity_at_633_nm": {"ε1": 8.2, "ε2": 31}, "dip_in_reflectance": {"wavelength_nm": 550, "reflectance_percent": 54}, "interband_ε2": {"0.5 eV": 11, "0.75 eV": 19, "1 eV": 21, "1.25 eV": 30, "1.5 eV": 39, "2 eV": 30, "3 eV": 21, "5 eV": 10}, "colour_CIELAB": {"L*": 79, "a*": 3, "b*": -5, "C*": 6}, "sunlight_absorbed_by_an_opaque_piece_percent": 43, "daylight_through_a_10_nm_film_percent": 15, "width_of_hyperbolic_range_eV": 0.0, "absorption_of_a_small_sphere_in_water_um2_per_um3": {"400 to 700 nm": 8.6, "700 to 1350 nm": 2.1}, "mean_interband_ε2_from_800_to_2500_nm": 24}, "structure": {"cell": {"a": 4.011, "c": 8.061}, "sites": [["Hf", "1a", 0, 0, 0], ["Pt", "1c", 0.5, 0.5, 0], ["Pt", "1d", 0.5, 0.5, 0.5], ["Pt", "4i", 0, 0.5, 0.2445], ["Sn", "1b", 0, 0, 0.5]], "relaxed_in": "r²SCAN", "starting_structure": "a calculated one from the Alexandria database"}, "ground_state": {"method": "r²SCAN", "program": "dft", "energy_above_hull_meV_per_atom": 0, "magnetic_order": "none"}, "notes_on_the_results": {"notes": ["The free electrons' plasma energy is 1.97 eV (2.0 across c and 1.9 along c). The mean ε₁ first rises through zero at 0.28 eV, but with an ε₂ of 24 that is too damped to count as a plasmon. The lowest zero that is sharp, or has little loss, is the plasmon at 13.52 eV.", "Up to 8 eV, the mean ε₂ of the transitions between bands has local peaks of 40 at 1.6 eV and 35 at 2.6 eV. It is already over 1 at 0.3 eV, the lowest energy that is looked at, so no onset is given. A clear window, in which it stays under 1 just above the plasmon, is looked for only where the plasmon lies under 5 eV.", "At 633 nm, depending on the polarisation, it reflects 55% across c and 63% along c, a contrast of 8 points.", "The absorption of a small sphere of it in water has no strong, clear peak between 0.5 and 5 eV, but rises to 52 μm² per μm³ by 5 eV. The sphere's plasmon needs ε₁ near −3.5 and a small ε₂.", "From 3.31 eV to 3.67 eV, ε₁ is negative for one polarisation and positive for another, and that is the widest of several such stretches. But to count as hyperbolic it has to be larger in size than ε₂ in both, and no such range is 0.05 eV wide. Within that stretch it comes nearest at 3.64 eV, where ε is −0.60 + 14i across c and 0.57 + 15i along c."]}, "run_times": {"this_property": ["r²SCAN single point with independent-particle optics (8 atoms, 486 k-points, 151 bands, k·p interpolation between the k-points): 2.3 min on 4 vCPUs (AMD EPYC)."]}}